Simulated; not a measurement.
{"formula": "Cu3WTe4", "space_group": "P-43m", "property": "relaxed structure and formation energy", "method": {"name": "r²SCAN+rVV10", "program": "dft"}, "notes": ["A learned potential took the relaxation's first steps, and DFT finished it. No distortion of lower symmetry was looked for, except any that an order of spins or orbitals brings, so the crystal may be unstable against one.", "The values with spin–orbit coupling rest on a further run, with no atom moved and the spins started along c. All the others leave it out.", "The hull is built from a list of measured and predicted phases of these elements, in the same method. Most of those were relaxed by a learned potential and then loosely by DFT, which in a few left the potential's cell as it was.", "In our tests the cohesive energies of 22 transition metals missed by 0.4 eV per atom on average, and a compound carries its elements' errors in proportion.", "The states at the Fermi level are averaged over about 0.1 eV.", "The formation energy is relative to fcc Cu, bcc W and trigonal Te.", "Our list of phases has no other structure of this formula, so none was compared.", "The magnetic orders were compared without spin–orbit coupling, which is strong on W, and can change which is lowest.", "r²SCAN+rVV10 can give a metal moments that are too large, or that the real one lacks, and can choose the wrong order."], "structure": {"cell": {"a": 5.826}, "sites": [["Cu", "3c", 0, 0.5, 0.5], ["W", "1b", 0.5, 0.5, 0.5], ["Te", "4e", 0.2391, 0.2391, 0.2391]], "relaxed_in": "r²SCAN+rVV10", "before_relaxation": {"source": "a guess, made by putting other elements into another crystal's structure, and relaxing or resizing it with learned potentials", "space_group": "P-43m", "cell": {"a": 5.862}, "sites": [["Cu", "3c", 0, 0.5, 0.5], ["W", "1b", 0.5, 0.5, 0.5], ["Te", "4e", 0.242, 0.242, 0.242]]}}, "values": {"formation_energy_eV_per_atom": -0.012, "energy_above_hull_meV_per_atom": 77, "cohesive_energy_eV_per_atom": 3.86, "band_gap_eV": 0.0, "states_at_fermi_level_per_eV_per_atom": 0.54, "unenhanced_sommerfeld_coefficient_mJ_per_K2_per_mol_of_atoms": 1.28, "density_g_per_cm3": 7.43, "volume_Å3_per_atom": 24.72, "magnetic_order": "ferromagnetic", "kind_of_order_is_decided_in_this_method": true, "net_moment_μB_per_formula_unit": 0.91, "formation_energy_with_spin_orbit_eV_per_atom": -0.005, "band_gap_with_spin_orbit_eV": 0.0, "states_at_fermi_level_with_spin_orbit_per_eV_per_atom": 0.64, "dimensions_of_bonding": 3, "is_polar": false, "nearest_neighbours_Å": {"Cu–Te": 2.56, "W–Te": 2.63}, "neighbours": {"Cu": "4 Te at 2.56 Å and 2 W at 2.91 Å [CuTe₄ tetrahedron, angles 107 to 114°]", "W": "4 Te at 2.63 Å and 6 Cu at 2.91 Å [WTe₄ tetrahedron]", "Te": "3 Cu at 2.56 Å and 1 W at 2.63 Å"}, "lowest_mixture_of_other_formulas": [{"formula": "WTe2", "space_group": "Pmn2_1", "share_of_atoms": 0.375, "formation_energy_eV_per_atom": -0.115, "structure_is_from": "the Materials Project"}, {"formula": "Cu7Te4", "space_group": "P-3m1", "share_of_atoms": 0.344, "formation_energy_eV_per_atom": -0.071, "structure_is_from": "OQMD"}, {"formula": "Cu5Te4", "space_group": "Pmm2", "share_of_atoms": 0.281, "formation_energy_eV_per_atom": -0.076, "structure_is_from": "our own calculations"}], "energy_above_that_mixture_meV_per_atom": 77}, "notes_on_the_results": {"notes": ["Through its 4 Te, Cu shares edges with 2 W, and corners with 8 Cu (Cu–Te–Cu 107°). Through its 4 Te, W shares edges with 6 Cu.", "The relaxed crystal is itself among the listed phases, one built by analogy with a form of Cu₃VTe₄."], "on_the_method": {"known_error": "On compounds with a large volume per atom in our tests, it missed measured formation enthalpies by 0.06 eV per atom and volumes by 1.7% on average. Its competing phases and elements may have used any of our builds. Put on one zero, their energies agreed within 0.13 meV per atom in nine of ten, but about one magnetic run in fifty ended in another state."}}, "run_times": {"relaxation_and_ground_state": ["The learned potential PET-MAD, first guess at the structure, which DFT may not use (8 atoms): 12 s on 4 vCPUs (AMD EPYC).", "r²SCAN+rVV10 single point, 10 runs (8 atoms): from 11 s (256 k-points, light settings) to 35 s (500 k-points, spin-polarised) on 4 vCPUs (AMD EPYC), summing to 3.1 min.", "r²SCAN+rVV10 single point, 3 runs (spin-polarised): from 11 s (16 atoms, 128 k-points, light settings) to 41 s (32 atoms, 64 k-points, light settings) on 16 vCPUs (AMD EPYC), summing to 73 s.", "r²SCAN+rVV10 relaxation, 3 runs (8 atoms, spin-polarised): from 17 s (256 k-points, 6 steps) to 26 s (500 k-points, 5 steps) on 16 vCPUs (AMD EPYC), summing to 64 s.", "r²SCAN+rVV10 single point, 2 runs (16 atoms, 128 k-points, spin-polarised, light settings): 62 to 65 s each on 16 vCPUs (AMD EPYC).", "r²SCAN+rVV10 single point with band energies, 3 runs (8 atoms, 432 k-points, spin-polarised): from 14 s (bands at 27 k-points) to 18 s (bands at 53 k-points) on 16 vCPUs (AMD EPYC), summing to 50 s.", "r²SCAN+rVV10 single point with density of states (8 atoms, 5×5×5 k-mesh, 10×10×10 k-mesh for the density of states, spin-polarised): 11 s on 16 vCPUs (AMD EPYC).", "r²SCAN+rVV10+SOC single point with density of states (8 atoms, 5×5×5 k-mesh, 10×10×10 k-mesh for the density of states): 44 s on 16 vCPUs (AMD EPYC).", "Together these used 1.9 vCPU-hours."]}}